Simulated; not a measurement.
{"formula": "Zr3Ru2Si4", "space_group": "C2/m", "property": "orbital make-up of the electronic states", "method": {"name": "r²SCAN, with Löwdin's projections of the states", "program": "our DFT code", "known_error": "In our tests on 61 crystals, our DFT code and VASP agreed within 0.05 eV on a centre and 1 point on a share nine times in ten, but another choice of orbitals often changes a share by 10 to 60% of itself, and typically moves a centre by 0.1 eV, or by 0.3 for an early metal's d and 0.7 for a metal's p."}, "notes": ["Our DFT code projects the states on free atoms' orbitals, made orthogonal by Löwdin's method, and our own script averages over energy, so counts and shares are approximate.", "A shell's centre is the mean energy of the middle 80% of its filled states, over all its element's atoms, and its marks are the means around their 10% and 90% points. Its count includes its share of the bonds, so a formally empty shell has one too.", "Energies are from the Fermi level, and states are counted down to −12 eV, or −17 for Zr 4d and Si 3p. A shell may have gaps between its marks, so its centre is a mean and needn't be a level. Weight in a distant band can pull a mark far out, and the centre too.", "Densities of states are of both spins, and are converged to about 5%, except beside narrow peaks and in dips. Those at the Fermi level are averaged over about 0.1 eV, so beside a steep edge they take in its tail.", "The rest of the states lies in shells that aren't named, such as most elements' outer s, or in no orbital, as between the atoms. Most metals' empty p shells aren't projected on, so their neighbours' counts and shares take in part of that weight."], "values": {"filled_shells": {"Zr 4d": {"electrons_per_atom": 3.1, "centre_eV": -2.58, "lower_mark_eV": -6.8, "upper_mark_eV": -0.5}, "Ru 4d": {"electrons_per_atom": 7.5, "centre_eV": -3.04, "lower_mark_eV": -5.5, "upper_mark_eV": -1.0}, "Si 3p": {"electrons_per_atom": 2.8, "centre_eV": -3.88, "lower_mark_eV": -6.9, "upper_mark_eV": -1.4}}, "states_at_the_fermi_level_per_eV_per_atom": 0.43, "mean_states_per_eV_per_atom_in_ranges_from_the_fermi_level": {"−1.5 to 0 eV": 0.52, "−0.3 to 0 eV": 0.43, "0 to 0.3 eV": 0.49, "0 to 1.5 eV": 0.49}, "shares_at_the_fermi_level_percent": {"Zr 4d": 48, "Ru 4d": 29, "Si 3p": 15, "the rest": 8}, "states_at_the_fermi_level_per_eV_per_atom_of_its_element": {"Zr 4d": 0.62, "Ru 4d": 0.57, "Si 3p": 0.15}}, "structure": {"cell": {"a": 10.169, "b": 4.018, "c": 7.714, "beta": 110.24}, "sites": [["Zr", "2a", 0, 0, 0], ["Zr", "4i", 0.3765, 0, 0.3033], ["Ru", "4i", 0.3155, 0, 0.6435], ["Si", "4i", 0.0862, 0, 0.4057], ["Si", "4i", 0.2814, 0, 0.9295]], "relaxed_in": "r²SCAN", "starting_structure": "a calculated one from the Alexandria database"}, "ground_state": {"method": "r²SCAN", "program": "our DFT code", "energy_above_hull_meV_per_atom": 76, "magnetic_order": "none"}, "notes_on_the_results": {"notes": ["Within 1.5 eV of the Fermi level the density of states, per eV and atom and averaged over about 0.1 eV, is highest (0.67) at the lower end of that range. Within 1.5 eV of the Fermi level it is lowest (0.41) at −0.65 eV."]}, "run_times": {"this_property": ["Our DFT code, r²SCAN single point with density of states (9 atoms, 500 k-points, 2,916-point k-mesh for the density of states): 60 s on 16 vCPUs (Intel Xeon)."]}}